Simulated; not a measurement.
{"film": "amorphous In–Ga oxide (In:Ga = 2:1)", "defect": "one added H", "series": "Added H atoms in amorphous In–Ga oxide (In:Ga = 2:1), from site to site", "method": "Plane-wave PAW DFT in our DFT code, at the one k-point (¼, ¼, ¼) and at the film's own fixed lattice. r²SCAN found the structures, with the middle of a smooth cutoff at 330 eV in the searches and then at 540 eV. HSE06, DD-PBE0 and HISS are single points at those structures, at 510 eV. DD-PBE0 has 1/ε∞ = 0.259 of exact exchange, by the film's calculated ε∞, and HISS is a double range-separated hybrid. An even number of electrons was relaxed without spin, and then tested for a lower magnetic state in r²SCAN, but in the hybrids only at saddles with a narrow gap. \"HSE06, relaxed\" is no single point, but has each structure converged again in HSE06. At each charge DFT relaxed starting structures about the site, and for a full shell that stayed there a learned potential proposed more. The lowest form at the site was taken, which needn't be the lowest in the cell. Where hops were searched, it then settled, step by step, into any lower minimum that it reaches with its electrons kept, either over less than 0.2 eV or, if that minimum is no hop away, by a way no higher than its lowest hop. Values are for the settled form unless they say otherwise. H was searched throughout one sphere, of radius 3.5 Å about an O, so its forms lie at different places. At +1 it's a hydroxyl. At −1 it was searched as H⁻ on metal, and separately as a hydroxyl beside two electrons that metals trap within 4.2 Å of the H, and a level takes the lower of those in each method unless it says otherwise. That second search mostly began by drawing two metals together as the O between them made way. It had no learned potential, hops or settling, so how fast its form arises is unknown, and charge 0 wasn't started from it. A hop moves an O or H by over 1.5 Å to another site, or changes what an H is bonded to. It keeps any trapped electrons at every minimum and saddle on its way, and in r²SCAN has a barrier back of at least 0.15 eV. Its barrier is r²SCAN's highest saddle over the start, with no zero-point energy or correction for images. Where it has several, those within 0.1 eV of that one were tested too, and some lower ones, as where its prefactor is large. Its rate adds the waiting time over any of them that lengthens the wait by a quarter or more in some method. An untested one may still be the slowest. A rate is along that one way, and counts no time in any minimum but the start. A hop's end may fall further. A single hop may be undone, so these aren't the activation energies of diffusion. Climbing-image nudged elastic bands (NEBs) ran towards the likeliest neighbouring minima. A saddle was sought at each hump, and any that converged was relaxed down both sides, until saddles, or NEBs with no hump, joined the two ends, or a few rounds had run. The lowest hops found are given, with each sort of end in turn. Rates are from harmonic transition-state theory with quantum modes and no thermal expansion, times Skodje and Truhlar's tunnelling factor for a parabolic barrier. A prefactor is one saddle's rate divided by exp(−barrier/kT), so it includes the zero-point energy, which the barrier leaves out. Every method's rate has r²SCAN's prefactor, in which any other mode within 15 cm⁻¹ of zero counts as 15. The modes are the whole cell's, at the lower cutoff. Structures and charges are r²SCAN's. In, Ga and Zn count as bonded to O within 2.65, 2.35 and 2.5 Å, and to H within 2.45, 2.2 and 2.25. A bond to O is broken or made if it passes that by 0.15 Å on both sides. Coordinates are in Å from the O, the vacant site, the H or the middle of two H.", "film's_making": "The film is modelled by 8 cubic, periodic and stoichiometric cells of 180 atoms, with no surface and no hydrogen of their own. A learned potential cooled each from a melt, at 10 K/ps from 1,900 to 700 K, at no pressure. r²SCAN relaxed the cells to zero pressure, though a cube keeps a shear stress of about 1 GPa, and aged them: it put a vacancy (neutral, and +2) or a proton at each O, or a hydride beside each metal atom, relaxed, undid that and relaxed again, and kept any form that was over 0.04 eV lower with no O–O or metal–metal bond. A wider search can still find lower ones. A sputtered or ALD film isn't made so, and its structure may differ.", "known_errors": "At 34 sites r²SCAN's search was repeated with twice the effort and another seed. Of their 50 lowest barriers, 37 stayed within 0.05 eV. The rest moved by a median of 24%, and three several-fold, mostly as the defect began in another form. At the full cutoff and with opposite finite differences, 12 hops' r²SCAN prefactors moved by 0.08 of a decade (root mean square; 20%), but the harmonic approximation itself wasn't tested. Converged again in cells eight times as large, in r²SCAN at the lower cutoff, 61 barriers moved by 0.10 eV (root mean square; 12% of their mean), and most where the defect rearranges the film widely. Nine more had saddles whose filled level lay over r²SCAN's conduction edge or within 0.3 eV of it, and at least four of those ionised. Even with their electrons kept at the defect, the nine fell by 25% on average (17% in HSE06 at those structures), and two by over 75%. At the same structures, 31 r²SCAN barriers differed in VASP by 0.05 eV (root mean square; 6%). Against the RPA at the same structures, 36 barriers of defects with H were on average 12% lower in r²SCAN, and 7 to 8% in HSE06 and DD-PBE0, while HISS's scattered by 12%. For 24 of bare vacancies, the root mean square difference was 5% in HSE06 and DD-PBE0, 10% in r²SCAN and 14% in HISS. ", "lab_check": "We found no measurement of single hops in a film, or of H⁻'s, so only H⁺'s long-range diffusion was tested. For H⁺ in crystalline In₂O₃, HSE06's diffusivity at 450 °C was 6 times the measured one, within our bar of 30 times, but its activation energy was 44% (0.21 eV) too high, which misses our bar of 25%. In amorphous InGaZnO₄, HSE06's diffusivity (a geometric mean of eight cells) was off from four measured ones by a factor of 12 (from the logarithms' root mean square), within the bar of 30, being about 12 times too low at 100 °C and 19 times too high at 400. Its activation energy was 54% (0.44 eV) over the slope through those four, which misses the bar of 25%, and the other methods' were 46 to 68% over. The search was widened after the first comparison, in which HSE06 had a factor of 14 and 61%. The four are from one study, by way of a later paper's figure, of films rich in H whose ratio we took to be 1:1:1, and don't lie on one line: deuterium's slope up to 200 °C is 0.89 eV, and H's from 300 °C is 1.29. In crystalline ZnO, where we set no bar as measured slopes disagree, HSE06's diffusivity at 300 °C was about 85 times two measured ones, which traps may lower. Models of films' anneals and transistors' drift that were built on like calculations have missed their tests against measurements.", "cell": {"atoms": "In48 Ga24 O108", "side_Å": 13.11, "film's_density_g/cm³": 6.44}, "site": "cell 8, site 99, an O that was chosen at random, apart from its cell's others", "charges": [{"charge": "+1", "start": {"hydrogen_is": "a hydroxyl", "hydrogen": [{"nearest_O_Å": 0.969, "next_O_Å": 2.22, "between_those_O_Å": 3.08, "nearest_O's_metals": "In at 2.15 Å (6 O), In at 2.16 Å (6 O)", "Bader_charge_e": 0.56}]}, "search": "20 relaxations at neighbouring places, 41 NEBs and 57 saddles", "hops": [{"hop": "the proton moves to another O", "saddles_on_the_way": 4, "H_moves_Å": [1.03], "film's_change": {"furthest_move": "Ga by 1.08 Å", "move_over_0.5_Å": "1 Ga, 3 O and 1 In", "bonds_broken": "3 In–O and 1 Ga–O", "bonds_made": "6 In–O and 1 Ga–O"}, "saddle": {"its_unstable_mode_moves_most": "H", "hydrogen": [{"nearest_O_Å": 1.179, "next_O_Å": 1.29, "between_those_O_Å": 2.46, "nearest_O's_metals": "Ga at 1.97 Å (5 O), In at 2.14 Å (6 O), In at 2.21 Å (6 O)", "Bader_charge_e": 0.6}], "atoms_within_3.5_Å_of_the_moving_H_xyz": "H 0.00 0.00 0.00; O 0.75 0.77 0.47; O -0.63 -1.01 -0.50; Ga 2.23 -0.35 -0.19; O 1.29 -1.56 1.53; In 0.42 0.17 2.50; In -2.49 -0.67 0.31; In 0.36 -0.67 -2.56; O -1.65 0.08 2.14; O 1.72 -1.82 -1.19; O 2.03 0.87 -1.68; In 0.29 -2.85 0.11; O -2.61 1.46 0.22; In 1.56 2.65 -0.39; O -1.54 0.35 -2.69; In -1.94 2.08 -1.64; Ga -2.00 2.21 1.80", "imaginary_wavenumber_cm⁻¹": 809}, "end": {"hydrogen_is": "a hydroxyl", "hydrogen": [{"nearest_O_Å": 0.993, "next_O_Å": 1.78, "between_those_O_Å": 2.77, "nearest_O's_metals": "In at 2.07 Å (5 O), In at 2.15 Å (6 O), In at 2.56 Å (7 O)", "Bader_charge_e": 0.59}]}, "end_over_the_start_eV": {"r²SCAN": 0.44, "HSE06": 0.51, "DD-PBE0": 0.52, "HISS": 0.69, "HSE06, relaxed": 0.59}, "barrier_eV": {"r²SCAN": 0.7, "HSE06": 0.83, "DD-PBE0": 0.85, "HISS": 1.12, "HSE06, relaxed": 0.92}, "barrier's_range_across_methods": {"eV": 0.42, "percent_of_their_mean": 48}, "zero-point_change_eV": -0.17, "other_saddles_that_slow_it": [{"over_r²SCAN's_highest_eV": {"r²SCAN": -0.1, "HSE06": -0.16, "DD-PBE0": -0.17, "HISS": -0.29}, "imaginary_wavenumber_cm⁻¹": 49, "zero-point_change_eV": -0.04, "prefactor_THz": {"100 °C": 6.3, "250 °C": 5.1, "400 °C": 4.6}}], "rates": {"100 °C": {"prefactor_THz": 1000.0, "log10_of_the_rate_per_second": {"r²SCAN": 4.7, "HSE06": 3.5, "DD-PBE0": 3.2, "HISS": -0.1, "HSE06, relaxed": 2.3}, "range_in_decades": 4.8, "H's_rate_over_D's": 1.3}, "250 °C": {"prefactor_THz": 300.0, "log10_of_the_rate_per_second": {"r²SCAN": 6.9, "HSE06": 6.1, "DD-PBE0": 5.9, "HISS": 3.7, "HSE06, relaxed": 5.2}, "range_in_decades": 3.2, "H's_rate_over_D's": 1.3}, "400 °C": {"prefactor_THz": 160.0, "log10_of_the_rate_per_second": {"r²SCAN": 8.1, "HSE06": 7.5, "DD-PBE0": 7.4, "HISS": 5.7, "HSE06, relaxed": 6.8}, "range_in_decades": 2.4, "H's_rate_over_D's": 1.2}}, "notes": ["Its rates, and H's over D's (in r²SCAN), count the other saddle given too, while the barrier and the prefactor beside them are those of r²SCAN's highest alone. A height over it is from single points at both saddles, as the search left them, with spin tested only at a narrow gap. Relaxed HSE06 takes HSE06's."]}, {"hop": "the proton moves to another O", "saddles_on_the_way": 5, "H_moves_Å": [2.43], "film's_change": {"furthest_move": "Ga by 1.13 Å", "move_over_0.5_Å": "2 Ga, 1 In and 5 O", "bonds_broken": "8 In–O and 2 Ga–O", "bonds_made": "8 In–O and 1 Ga–O"}, "saddle": {"its_unstable_mode_moves_most": "H", "hydrogen": [{"nearest_O_Å": 1.21, "next_O_Å": 1.24, "between_those_O_Å": 2.44, "nearest_O's_metals": "Ga at 1.89 Å (4 O), In at 2.11 Å (6 O), In at 2.32 Å (5 O)", "Bader_charge_e": 0.62}], "atoms_within_3.5_Å_of_the_moving_H_xyz": "H 0.00 0.00 0.00; O -1.18 0.25 -0.08; O 1.21 -0.13 0.25; Ga -1.45 1.29 1.47; In 0.89 -0.93 2.20; O -1.11 -1.39 1.88; In -1.40 0.99 -2.04; In 2.08 1.60 -0.71; In -1.91 -1.95 0.03; O 0.06 1.12 2.62; O -0.42 -2.62 -1.14; Ga 2.54 -1.43 -0.45; O 0.37 2.33 -1.77; O 2.45 -0.20 -1.95; O 1.73 -2.61 1.13; O -1.12 -0.76 -3.07; O -1.05 3.04 1.10; In 0.71 -1.85 -2.83", "imaginary_wavenumber_cm⁻¹": 774}, "end": {"hydrogen_is": "a hydroxyl", "hydrogen": [{"nearest_O_Å": 1.081, "next_O_Å": 1.34, "between_those_O_Å": 2.41, "nearest_O's_metals": "In at 2.14 Å (7 O), In at 2.17 Å (6 O), In at 2.29 Å (5 O)", "Bader_charge_e": 0.62}]}, "end_over_the_start_eV": {"r²SCAN": 0.55, "HSE06": 0.58, "DD-PBE0": 0.6, "HISS": 0.71, "HSE06, relaxed": 0.66}, "barrier_eV": {"r²SCAN": 0.73, "HSE06": 0.81, "DD-PBE0": 0.83, "HISS": 1.02, "HSE06, relaxed": 0.9}, "barrier's_range_across_methods": {"eV": 0.29, "percent_of_their_mean": 33}, "zero-point_change_eV": -0.15, "other_saddles_that_slow_it": [{"over_r²SCAN's_highest_eV": {"r²SCAN": -0.02, "HSE06": -0.06, "DD-PBE0": -0.06, "HISS": -0.13}, "imaginary_wavenumber_cm⁻¹": 61, "zero-point_change_eV": -0.04, "prefactor_THz": {"100 °C": 5.7, "250 °C": 4.6, "400 °C": 4.0}}, {"over_r²SCAN's_highest_eV": {"r²SCAN": -0.13, "HSE06": -0.15, "DD-PBE0": -0.15, "HISS": -0.19}, "imaginary_wavenumber_cm⁻¹": 49, "zero-point_change_eV": -0.04, "prefactor_THz": {"100 °C": 6.3, "250 °C": 5.1, "400 °C": 4.6}}], "rates": {"100 °C": {"prefactor_THz": 320.0, "log10_of_the_rate_per_second": {"r²SCAN": 3.1, "HSE06": 2.5, "DD-PBE0": 2.3, "HISS": 0.4, "HSE06, relaxed": 1.3}, "range_in_decades": 2.7, "H's_rate_over_D's": 1.2}, "250 °C": {"prefactor_THz": 100.0, "log10_of_the_rate_per_second": {"r²SCAN": 5.7, "HSE06": 5.3, "DD-PBE0": 5.1, "HISS": 3.8, "HSE06, relaxed": 4.4}, "range_in_decades": 2.0, "H's_rate_over_D's": 1.2}, "400 °C": {"prefactor_THz": 54.0, "log10_of_the_rate_per_second": {"r²SCAN": 7.2, "HSE06": 6.8, "DD-PBE0": 6.7, "HISS": 5.6, "HSE06, relaxed": 6.2}, "range_in_decades": 1.6, "H's_rate_over_D's": 1.2}}, "notes": ["Its rates, and H's over D's (in r²SCAN), count the other saddles given too, while the barrier and the prefactor beside them are those of r²SCAN's highest alone. A height over it is from single points at both saddles, as the search left them, with spin tested only at a narrow gap. Relaxed HSE06 takes HSE06's."]}, {"hop": "the proton moves to another O", "saddles_on_the_way": 5, "H_moves_Å": [3.92], "film's_change": {"furthest_move": "Ga by 1.16 Å", "move_over_0.5_Å": "1 Ga, 4 O and 1 In", "bonds_broken": "4 In–O and 1 Ga–O", "bonds_made": "6 In–O and 2 Ga–O"}, "saddle": {"its_unstable_mode_moves_most": "H", "hydrogen": [{"nearest_O_Å": 1.163, "next_O_Å": 1.33, "between_those_O_Å": 2.48, "nearest_O's_metals": "Ga at 1.98 Å (5 O), In at 2.12 Å (5 O), In at 2.20 Å (6 O)", "Bader_charge_e": 0.59}], "atoms_within_3.5_Å_of_the_moving_H_xyz": "H 0.00 0.00 0.00; O -1.03 -0.51 -0.18; O 1.26 0.41 0.09; Ga 1.39 -1.15 1.09; In -1.27 1.01 -1.63; Ga -0.42 -2.12 -1.16; O -0.10 -1.18 2.21; O 1.22 -2.30 -0.36; O -1.08 2.51 -0.25; O -0.83 -0.95 -2.69; In -2.12 -1.49 1.46; O 0.59 1.66 -2.47; In 2.61 0.68 -1.58; In 0.69 3.06 0.71; O -0.47 2.29 2.32", "imaginary_wavenumber_cm⁻¹": 816}, "end": {"hydrogen_is": "a hydroxyl", "hydrogen": [{"nearest_O_Å": 0.982, "next_O_Å": 1.9, "between_those_O_Å": 2.87, "nearest_O's_metals": "Ga at 1.88 Å (4 O), In at 2.18 Å (6 O)", "Bader_charge_e": 0.59}]}, "end_over_the_start_eV": {"r²SCAN": 0.3, "HSE06": 0.33, "DD-PBE0": 0.34, "HISS": 0.45, "HSE06, relaxed": 0.42}, "barrier_eV": {"r²SCAN": 0.98, "HSE06": 1.09, "DD-PBE0": 1.11, "HISS": 1.36, "HSE06, relaxed": 1.18}, "barrier's_range_across_methods": {"eV": 0.38, "percent_of_their_mean": 33}, "zero-point_change_eV": -0.16, "other_saddles_that_slow_it": [{"over_r²SCAN's_highest_eV": {"r²SCAN": -0.09, "HSE06": -0.18, "DD-PBE0": -0.2, "HISS": -0.34}, "imaginary_wavenumber_cm⁻¹": 82, "zero-point_change_eV": -0.02, "prefactor_THz": {"100 °C": 2.9, "250 °C": 2.7, "400 °C": 2.6}}], "rates": {"100 °C": {"prefactor_THz": 220.0, "log10_of_the_rate_per_second": {"r²SCAN": 0.4, "HSE06": -0.5, "DD-PBE0": -0.7, "HISS": -4.0, "HSE06, relaxed": -1.8}, "range_in_decades": 4.4, "H's_rate_over_D's": 1.4}, "250 °C": {"prefactor_THz": 61.0, "log10_of_the_rate_per_second": {"r²SCAN": 3.8, "HSE06": 3.1, "DD-PBE0": 3.0, "HISS": 0.7, "HSE06, relaxed": 2.2}, "range_in_decades": 3.1, "H's_rate_over_D's": 1.4}, "400 °C": {"prefactor_THz": 32.0, "log10_of_the_rate_per_second": {"r²SCAN": 5.6, "HSE06": 5.2, "DD-PBE0": 5.0, "HISS": 3.3, "HSE06, relaxed": 4.4}, "range_in_decades": 2.3, "H's_rate_over_D's": 1.3}}, "notes": ["Its rates, and H's over D's (in r²SCAN), count the other saddle given too, while the barrier and the prefactor beside them are those of r²SCAN's highest alone. A height over it is from single points at both saddles, as the search left them, with spin tested only at a narrow gap. Relaxed HSE06 takes HSE06's."]}]}, {"charge": "−1", "start": {"hydrogen_is": "H on metal", "hydrogen": [{"nearest_O_Å": 2.212, "its_metals": "Ga at 1.77 Å (4 O), In at 1.88 Å (5 O)", "Bader_charge_e": -0.45}]}, "search": "22 relaxations at neighbouring places, 14 NEBs and 18 saddles", "ionising": "It can give electrons to the conduction band, as it becomes a hydroxyl. In r²SCAN the lowest such way found has its top 0.55 eV over the start. That is only an upper bound, and has no rate, since the band lies well over its true edge at this k-point.", "hops": [{"hop": "H moves among the metals", "saddles_on_the_way": 1, "H_moves_Å": [2.2], "film's_change": {"furthest_move": "O by 1.65 Å", "move_over_0.5_Å": "2 O", "bonds_broken": "4 In–O and 1 Ga–O", "bonds_made": "3 In–O"}, "saddle": {"its_unstable_mode_moves_most": "H", "hydrogen": [{"nearest_O_Å": 2.269, "its_metals": "In at 1.69 Å (4 O), Ga at 2.01 Å (4 O)", "Bader_charge_e": -0.33}], "atoms_within_3.5_Å_of_the_moving_H_xyz": "H 0.00 0.00 0.00; In -0.80 0.03 1.49; Ga 1.46 1.26 -0.58; O 2.04 -0.98 0.12; O 1.23 0.16 -2.04; O 0.00 2.48 -0.25; O -1.43 -1.09 -1.74; In 0.77 -2.50 -0.38; O -0.75 -2.53 1.16; O -2.89 0.02 0.96; Ga -2.92 -0.56 -0.84; O 2.52 1.54 0.96; O -1.32 1.90 2.25; In -0.33 0.01 -3.39; Ga -1.49 2.86 -1.32", "imaginary_wavenumber_cm⁻¹": 89}, "end": {"hydrogen_is": "H on metal", "hydrogen": [{"nearest_O_Å": 2.023, "its_metals": "In at 1.69 Å (3 O)", "Bader_charge_e": -0.29}]}, "end_over_the_start_eV": {"r²SCAN": 0.26, "HSE06": 0.18, "DD-PBE0": 0.17, "HISS": 0.04, "HSE06, relaxed": 0.19}, "barrier_eV": {"r²SCAN": 0.43, "HSE06": 0.32, "DD-PBE0": 0.31, "HISS": 0.18, "HSE06, relaxed": 0.32}, "barrier's_range_across_methods": {"eV": 0.25, "percent_of_their_mean": 81}, "zero-point_change_eV": 0.02, "rates": {"100 °C": {"prefactor_THz": 1.8, "log10_of_the_rate_per_second": {"r²SCAN": 6.4, "HSE06": 8.0, "DD-PBE0": 8.1, "HISS": 9.8, "HSE06, relaxed": 8.0}, "range_in_decades": 3.4, "H's_rate_over_D's": 1.1}, "250 °C": {"prefactor_THz": 2.1, "log10_of_the_rate_per_second": {"r²SCAN": 8.2, "HSE06": 9.3, "DD-PBE0": 9.4, "HISS": 10.6, "HSE06, relaxed": 9.3}, "range_in_decades": 2.4, "H's_rate_over_D's": 1.0}, "400 °C": {"prefactor_THz": 2.3, "log10_of_the_rate_per_second": {"r²SCAN": 9.1, "HSE06": 10.0, "DD-PBE0": 10.1, "HISS": 11.0, "HSE06, relaxed": 10.0}, "range_in_decades": 1.9, "H's_rate_over_D's": 1.0}}}, {"hop": "H moves among the metals", "saddles_on_the_way": 1, "H_moves_Å": [3.48], "film's_change": {"furthest_move": "O by 0.51 Å", "move_over_0.5_Å": "1 O", "bonds_broken": "1 In–O and 1 Ga–O", "bonds_made": "1 In–O"}, "saddle": {"its_unstable_mode_moves_most": "H", "hydrogen": [{"nearest_O_Å": 2.161, "its_metals": "In at 1.75 Å (4 O), Ga at 2.11 Å (4 O)", "Bader_charge_e": -0.36}], "atoms_within_3.5_Å_of_the_moving_H_xyz": "H 0.00 0.00 0.00; In 0.58 1.33 0.98; Ga -1.57 0.68 -1.23; O 0.98 -1.77 0.75; O -1.77 1.41 0.52; O -0.18 0.21 -2.31; O 2.48 0.77 0.25; In 2.39 -1.19 -0.77; O -2.65 -0.75 -0.73; Ga -0.40 -2.94 0.31; In -2.64 -0.51 1.33; O 1.10 0.73 3.05; O -1.87 -2.54 1.37; In 1.21 -1.44 2.89", "imaginary_wavenumber_cm⁻¹": 140}, "end": {"hydrogen_is": "H on metal", "hydrogen": [{"nearest_O_Å": 2.337, "its_metals": "In at 1.92 Å (5 O), In at 1.98 Å (4 O), In at 2.25 Å (5 O)", "Bader_charge_e": -0.44}]}, "end_over_the_start_eV": {"r²SCAN": -0.45, "HSE06": -0.51, "DD-PBE0": -0.51, "HISS": -0.61, "HSE06, relaxed": -0.49}, "barrier_eV": {"r²SCAN": 0.43, "HSE06": 0.36, "DD-PBE0": 0.36, "HISS": 0.29, "HSE06, relaxed": 0.37}, "barrier's_range_across_methods": {"eV": 0.14, "percent_of_their_mean": 38}, "zero-point_change_eV": 0.0, "rates": {"100 °C": {"prefactor_THz": 0.85, "log10_of_the_rate_per_second": {"r²SCAN": 6.1, "HSE06": 7.0, "DD-PBE0": 7.1, "HISS": 7.9, "HSE06, relaxed": 6.9}, "range_in_decades": 1.9, "H's_rate_over_D's": 1.2}, "250 °C": {"prefactor_THz": 0.87, "log10_of_the_rate_per_second": {"r²SCAN": 7.8, "HSE06": 8.5, "DD-PBE0": 8.5, "HISS": 9.1, "HSE06, relaxed": 8.4}, "range_in_decades": 1.3, "H's_rate_over_D's": 1.2}, "400 °C": {"prefactor_THz": 0.88, "log10_of_the_rate_per_second": {"r²SCAN": 8.7, "HSE06": 9.2, "DD-PBE0": 9.3, "HISS": 9.7, "HSE06, relaxed": 9.2}, "range_in_decades": 1.0, "H's_rate_over_D's": 1.1}}}]}], "note_on_the_runs": "A run of rough relaxations has up to four, with the time of all and the steps of the longest.", "run_times": ["rough r²SCAN relaxations of a search, in our DFT code, 11 runs (181 atoms): 162 to 663 s each on 8 vCPUs (AMD EPYC, Intel Xeon).", "rough r²SCAN bands, with their saddles and descents, in our DFT code, 55 runs (181 atoms): 122 to 1,965 s each on 8 vCPUs (AMD EPYC, Intel Xeon).", "r²SCAN saddle search and single point, in our DFT code, 6 runs (181 atoms): 254 to 520 s each on 8 vCPUs (AMD EPYC, Intel Xeon).", "single points in HSE06, DD-PBE0, HISS, with the search for lower states, in our DFT code, 10 runs (181 atoms): 37 to 40 s each on one H200.", "HSE06 saddle search and single point, in our DFT code, 5 runs (181 atoms): 30 to 35 s each on one H200.", "r²SCAN relaxation and single point, in our DFT code, 5 runs (181 atoms): 167 to 263 s each on 8 vCPUs (AMD EPYC).", "HSE06 relaxation and single point, in our DFT code, 5 runs (181 atoms): 20 to 25 s each on one H200.", "the whole cell's rough r²SCAN force constants, by finite differences, in our DFT code, 7 runs (181 atoms): 194 to 219 s each on one H200.", "the whole cell's rough r²SCAN force constants, by finite differences, in our DFT code, 3 runs (181 atoms): 208 to 285 s each on one H100.", "single points in r²SCAN, HSE06, DD-PBE0, HISS, with the search for lower states, in our DFT code, 6 runs (181 atoms): 47 to 62 s each on one H100."]}